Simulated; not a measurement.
{"formula": "Cs3RbTl2I6", "space_group": "C2/m", "property": "Bader charges", "method": {"name": "r²SCAN+rVV10, with Bader's analysis of the density", "program": "our DFT code", "known_error": "In our tests on over 100 crystals, our DFT code's and VASP's mean charges of an element differed by 0.01 e in the median, and by about 0.3 e at most, in perchlorates, where our DFT code's match a calculation with all the electrons."}, "notes": ["A Bader charge is not an oxidation state: in a salt it's usually smaller, and in an alloy it also counts how the atoms share the space.", "Our own script averages the atoms' charges, and gives any maximum of the density on a bond between two like atoms of a non-metal or metalloid to those atoms.", "The values leave out spin–orbit coupling.", "The remaining notes are on the crystal's structure and ground state.", "Without spin–orbit coupling, the gap in r²SCAN+rVV10 of a halide of Tl or Pb is typically about 10% too narrow.", "With spin–orbit coupling a gap in r²SCAN+rVV10 is usually too narrow, so it needn't be nearer the real one than the gap without."], "values": {"mean_charges_e": {"Cs": 0.81, "Rb": 0.82, "Tl": 0.61, "I": -0.74}, "mean_basin_volumes_Å3": {"Cs": 41.8, "Rb": 30.4, "Tl": 35.5, "I": 59.5}}, "structure": {"cell": {"a": 8.99, "b": 15.574, "c": 9.064, "beta": 109.32}, "sites": [["Cs", "2a", 0, 0, 0], ["Cs", "4g", 0, 0.3354, 0], ["Rb", "2d", 0, 0.5, 0.5], ["Tl", "4h", 0, 0.1675, 0.5], ["I", "4i", 0.2343, 0, 0.725], ["I", "8j", 0.2463, 0.3298, 0.7275]], "relaxed_in": "r²SCAN+rVV10", "starting_structure": "a calculated one from the Alexandria database"}, "ground_state": {"method": "r²SCAN+rVV10", "program": "our DFT code", "energy_above_hull_meV_per_atom": 37, "magnetic_order": "none"}, "notes_on_the_results": {"notes": ["The basins leave out 3% of the cell, where the density is under 0.001 electrons per bohr³."]}, "run_times": {"this_property": ["Our DFT code, r²SCAN+rVV10 single point with Bader charges (12 atoms, 80 k-points): 21 s on 16 vCPUs (Intel Xeon)."]}}